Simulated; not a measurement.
{"formula": "Ca6Pd2N", "space_group": "P2_1/c", "property": "orbital make-up of the electronic states", "method": {"name": "r²SCAN, with Löwdin's projections of the states", "program": "our DFT code", "known_error": "In our tests on 61 crystals, our DFT code and VASP agreed within 0.05 eV on a centre and 1 point on a share nine times in ten, but another choice of orbitals often changes a share by 10 to 60% of itself, and typically moves a centre by 0.1 eV, or by 0.3 for an early metal's d and 0.7 for a metal's p."}, "notes": ["Our DFT code projects the states on free atoms' orbitals, made orthogonal by Löwdin's method, and our own script averages over energy, so counts and shares are approximate."], "caution": "The crystal's structure or ground state is in some doubt; see the notes after the results.", "structure": {"cell": {"a": 6.696, "b": 7.488, "c": 11.529, "beta": 124.56}, "sites": [["Ca", "4e", 0.126, 0.0341, 0.2386], ["Ca", "4e", 0.2089, 0.71, 0.0565], ["Ca", "4e", 0.3573, 0.1568, 0.0568], ["Pd", "4e", 0.2844, 0.0998, 0.7491], ["N", "2a", 0, 0, 0]], "relaxed_in": "r²SCAN", "starting_structure": "a calculated one from the Alexandria database"}, "values": {"filled_shells": null, "shares_at_the_fermi_level_percent": null}, "ground_state": {"method": "r²SCAN", "program": "our DFT code", "energy_above_hull_meV_per_atom": 22, "magnetic_order": "ferromagnetic", "kind_of_order_is_decided_in_this_method": false}, "notes_on_the_results": {"notes": ["A run for this analysis departs from the ground state's: a moment differs by 0.31 μB. So one of the two isn't converged, or they are in different states. For that reason its figures, which follow, don't count as the crystal's values. Filled states per atom, of the shells that this analysis covers, with their centre, and in brackets their mean energies around the 10% and the 90% mark: Pd 4d, 9.7 electrons at −2.82 eV (−3.07 to −2.54); N 2p, 4.9 electrons at −2.47 eV (−3.26 to −1.53). Energies are from the Fermi level, and states are counted down to −12 eV. A shell may have gaps between its marks, and a little weight in a distant band can pull either one far out.", "A run for this analysis departs from the ground state's: a moment differs by 0.31 μB. So one of the two isn't converged, or they are in different states. For that reason its figures, which follow, don't count as the crystal's values. States at the Fermi level, per eV and per atom of each element: Ca 3d 0.377, Pd 4d 0.058 and N 2p 0.181. So the states there are 52% Ca 3d, 3% Pd 4d, 4% N 2p and 41% in other orbitals. The d shell of Ca is wide enough to take in part of its neighbours' states, so its share can be too high. All the states, of both spins, per eV and atom: 0.486 at the Fermi level. Below it they average 0.561 over 0.3 eV and 0.361 over 1.5 eV, and above it 0.424 and 0.656. Within 1.5 eV of the Fermi level, and averaged over about 0.1 eV, that density is highest (0.96) at +1.35 eV. It is lowest (0.12) at the lower end of that range.", "The remaining notes are on the crystal's structure and ground state.", "The magnetic order is undecided, since no order with opposed spins was tried. DFT often gives a metal weak moments that the real one lacks, so this one's may not be real."]}, "run_times": {"this_property": ["Our DFT code, r²SCAN single point with density of states, 4 runs (18 atoms, 630-point k-mesh for the density of states, spin-polarised): from 3.8 min (120 k-points) to 6.3 min (336 k-points) on 16 vCPUs (AMD EPYC), summing to 20 min.", "Of these, the runs added for the analysis of the shells (methods run: r²SCAN) used 2.7 vCPU-hours.", "Of these, the runs added for the analysis of the Fermi level (methods run: r²SCAN) used 2.6 vCPU-hours.", "A calculation may also rest on runs that weren't added for it."]}}